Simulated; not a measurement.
{"formula": "Ag3Sc3TiS8", "space_group": "R-3m", "property": "Seebeck coefficient against doping and temperature", "of": {"carriers": "electrons"}, "method": {"name": "Boltzmann equation at a constant relaxation time, on r²SCAN's bands with spin–orbit coupling", "program": "The DFT code and BoltzTraP2 26.3.1", "known_error": "In our tests on 18 doped crystals with gaps under 1 eV in r²SCAN, it missed 76 measured coefficients by 24 μV/K in the median, and nine in ten by under 100."}, "notes": ["BoltzTraP2 interpolated the bands from 243 k-points that symmetry leaves distinct, and misses further points near the edges by about 2 meV.", "Each mass is that of one parabolic band with as many electrons and the same conductivity or Seebeck coefficient. Those are of the electrons alone, and count the undoped crystal's own among them.", "The values without an axis are for grains of all orientations side by side.", "While one sign of carrier conducts, the coefficient depends on how the relaxation time changes with energy, and not on its length. The second set of values has scattering in proportion to the density of states, which in doped crystals missed measurements by more, nearly always falling short, and sometimes had the wrong sign.", "Doping only moves the Fermi level in the static crystal's bands, which is crude at 10²¹ per cm³. Phonon drag and polarons are left out, and whether the crystal can be so doped or so heated isn't calculated.", "The remaining notes are on the crystal's structure and ground state.", "r²SCAN puts Cu's and Ag's filled d levels too high, so such a compound's gap is typically 0.6 to 1.1 eV too narrow, and can close."], "caution": "Some of these results are doubtful; see the notes after them.", "values": {"net_doping_per_cm3": [1e+18, 1e+19, 1e+20, 1e+21], "seebeck_coefficient_microvolt_per_K": {"300 K": [-720, -522, -326, -140], "600 K": [-749, -584, -386, -189], "900 K": [302, -321, -408, -212]}, "seebeck_coefficient_with_scattering_by_density_of_states_microvolt_per_K": {"300 K": [-625, -428, -242, -104], "600 K": [-617, -541, -346, -161], "900 K": [498, 42, -374, -192]}, "seebeck_coefficient_by_axis_microvolt_per_K": {"a": {"300 K": [-725, -527, -331, -144], "600 K": [-761, -589, -391, -193], "900 K": [213, -386, -411, -214]}, "c": {"300 K": [-693, -495, -300, -114], "600 K": [-672, -557, -359, -161], "900 K": [518, -5, -380, -193]}}, "conductivity_over_relaxation_time_1e18_per_ohm_m_s": {"300 K": [0.015, 0.15, 1.5, 13], "600 K": [0.011, 0.11, 1.1, 10], "900 K": [0.11, 0.12, 0.87, 8.1]}, "conductivity_over_relaxation_time_by_axis_1e18_per_ohm_m_s": {"a": {"300 K": [0.018, 0.18, 1.8, 17], "600 K": [0.015, 0.14, 1.4, 13], "900 K": [0.11, 0.15, 1.2, 11]}, "c": {"300 K": [0.0077, 0.076, 0.74, 5.8], "600 K": [0.0049, 0.046, 0.46, 3.9], "900 K": [0.094, 0.061, 0.32, 2.9]}}, "undoped_seebeck_coefficient_microvolt_per_K": {"600 K": 490, "900 K": 376}, "undoped_seebeck_coefficient_with_scattering_by_density_of_states_microvolt_per_K": {"600 K": 732, "900 K": 517}, "undoped_seebeck_coefficient_by_axis_microvolt_per_K": {"a": {"600 K": 383, "900 K": 301}, "c": {"600 K": 735, "900 K": 546}}, "undoped_conductivity_over_relaxation_time_1e18_per_ohm_m_s": {"600 K": 0.0036, "900 K": 0.12}, "undoped_conductivity_over_relaxation_time_by_axis_1e18_per_ohm_m_s": {"a": {"600 K": 0.0038, "900 K": 0.12}, "c": {"600 K": 0.0033, "900 K": 0.11}}, "undoped_carriers_of_each_sign_per_cm3": {"600 K": 7.3e+16, "900 K": 2.7e+18}, "fermi_level_above_the_conduction_band_bottom_eV": {"300 K": [-0.14, -0.08, -0.02, 0.06], "600 K": [-0.35, -0.23, -0.11, 0.02], "900 K": [-0.49, -0.4, -0.22, -0.03]}, "conductivity_mass_in_electron_masses": {"300 K": [1.9, 1.9, 1.9, 2.2], "600 K": [2.5, 2.5, 2.5, 2.7], "900 K": [3.2, 3.2, 3.2, 3.5]}, "seebeck_mass_in_electron_masses": {"300 K": [5.8, 5.8, 5.8, 5.5], "600 K": [4.7, 4.7, 4.7, 4.4], "900 K": [3.8, 3.8, 3.8, 3.5]}, "highest_power_factor_over_relaxation_time_1e10_W_per_m_K2_s": {"300 K": 27, "600 K": 37, "900 K": 36}, "doping_at_that_power_factor_per_cm3": {"300 K": 7e+20, "600 K": 1e+21, "900 K": 1e+21}, "seebeck_coefficient_at_that_power_factor_microvolt_per_K": {"300 K": -170, "600 K": -189, "900 K": -212}, "gap_of_these_bands_eV": 0.9}, "structure": {"cell": {"a": 7.387, "c": 19.266}, "sites": [["Ag", "9d", 0.5, 0, 0.5], ["Sc", "9e", 0.5, 0, 0], ["Ti", "3a", 0, 0, 0], ["S", "6c", 0, 0, 0.258], ["S", "18h", 0.1595, 0.8405, 0.0722]], "relaxed_in": "r²SCAN", "starting_structure": "a calculated one from the Alexandria database"}, "ground_state": {"method": "r²SCAN", "program": "dft", "energy_above_hull_meV_per_atom": 42, "magnetic_order": "none"}, "notes_on_the_results": {"notes": ["The undoped crystal's own electrons and holes change the coefficient by 10 μV/K or more up to 10¹⁸ per cm³ at 600 K and up to 10¹⁹ at 900 K, and the second set's often at heavier doping and lower temperature too. Those values, of which some even have their sign reversed, hang on the gap, and on giving electrons and holes the same relaxation time. r²SCAN usually makes a gap too narrow. HSE06 gives these bands a gap of 1.61 eV.", "The bands have a gap of 0.90 eV, against a gap of 0.92 eV without spin–orbit coupling.", "Within 0.3 eV of their bottom, the conduction bands have minima at Γ (one valley, shared by 2 bands), at the zone-boundary point k = (0, 0, 1.5) (one valley, 0.02 eV higher), at the zone-boundary point k = (0, 0.5, 1) (3 valleys, 0.03 eV higher) and at a point near k = (0, 0, 0.8) (2 valleys, 0.10 eV higher). Here k is in the reciprocal axes of the conventional cell. Valleys with a barrier of under 15 meV between them count as one.", "The undoped values hang on the gap, and the coefficient above all on the assumption that electrons and holes have the same relaxation time. At 600 K they hold only for a perfect crystal, since a real one's defects can outnumber so few carriers. At 300 K the gap is too wide for the sums to give them.", "The highest power factor is sought among the dopings of 10¹⁷ to 10²¹ per cm³ that give the coefficient the carriers' own sign, and leave the Fermi level within 0.5 eV of the gap. At 600 and 900 K it is still rising at one of those limits."]}, "run_times": {"this_property": ["r²SCAN+SOC single point with band energies, 3 runs (15 atoms, 4×4×4 k-mesh): from 26 s (bands at 19 k-points) to 59 s (bands at 118 k-points) on 16 vCPUs, summing to 1.9 min.", "BoltzTraP2, band interpolation and Boltzmann transport (15 atoms, 13 bands, 243 irreducible k-points): 5 s on 4 vCPUs (Intel Xeon).", "BoltzTraP2, band interpolation and search for valleys (15 atoms, 13 bands, 243 irreducible k-points): 2 s on 4 vCPUs (Intel Xeon).", "Together these used 31 vCPU-minutes."]}}